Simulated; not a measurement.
{"series": "A molecule breaks one of a surface atom's bonds (the proton's relay: none; the surface: α-quartz SiO₂(10-10) with 7.6 vicinal silanols per nm²; the site: 1; the bond: to OH; the atom's end groups: (OH); the atom's bonds to the solid: 3)", "what_changes": "the etchant", "about": "These values are gathered from the members' own records, and the series may have further members that aren't given here. A pair of members is compared in the methods that have both. The methods disagree on it if two put it in opposite orders, each by more than any stated margin, and it's otherwise too close to tell if one is within that margin. Signs are counted likewise. A percentage is null where the mean size is within the margin. Agreement between methods doesn't show that they're right.", "quantities": [{"quantity": "the barrier from the lowest earlier minimum on the surface to the saddle, in eV", "methods_and_checks": ["Plane-wave PAW DFT on slabs in VASP 6.6.1, with no zero-point terms. A learned potential proposed the structures, r²SCAN+rVV10 converged them, and any other method is a single point on those. Where 17 saddles from the same search were set against experiments, mostly for small molecules on silicon and metals, r²SCAN+rVV10's energy from the gas was off by 0.38 eV on average (70% of their mean size), and too low in 16. Against seven measured activation energies of eliminations from silanes, halodisilanes and germanes in the gas, r²SCAN+rVV10 with zero-point terms was off by 0.18 eV on average (8%), and missed our mark on the changes between like reactions (0.28 eV off, or about 100% of their mean size). On those molecules ωB97M-V (7%) and CCSD(T) (5%) met our marks. The highest step of one atom's removal didn't predict the measured activation energies of eight whole etches of Si and SiO₂, and missed our mark. Three of those, all by halogens or their atoms, had a stage for which no path to a stable product was found, and the other five were off by 0.8 eV on average (about 80%). These checks, and any counts of repeated searches, are from calculations in our DFT code, another code. The quickest 26 of 28 steps that were searched afresh in both codes had the same sort of outcome, though in one a search found only a part of the path. Their r²SCAN+rVV10 barriers and other energies differed by a mean 0.018 eV (under 2%), and by at most 0.05 eV but for two reaction energies (0.13 and 0.28 eV), whose searches probably found different products. The other 2 weren't compared. RPBE has no dispersion term, so can put a state that dispersion binds, as it does a large adsorbed molecule, far too high. The methods' agreement is therefore also counted without it. A value “on a cluster” is a hybrid's on the slab, corrected to the named method on a cluster that is cut from it, and so isn't independent of that hybrid's."], "members": [{"member": "HCl", "r²SCAN+rVV10": 1.35, "CCSD(T) on a cluster": 1.58, "HSE06-D3(BJ)": 1.41, "rev-vdW-DF2": 1.34, "RPBE": 1.79, "ωB97M-V on a cluster": 1.44}, {"member": "HF", "r²SCAN+rVV10": 1.21, "CCSD(T) on a cluster": 1.41, "HSE06-D3(BJ)": 1.34, "rev-vdW-DF2": 1.19, "RPBE": 1.43, "ωB97M-V on a cluster": 1.29}], "agreement": {"margin": 0.03, "all methods but CCSD(T) on a cluster and RPBE and ωB97M-V on a cluster": {"on_each_member's_sign": {"agree": 2, "disagree": 0}, "on_each_pair's_order": {"agree": 1, "disagree": 0}}, "all methods": {"on_each_member's_sign": {"agree": 2, "disagree": 0}, "on_each_pair's_order": {"agree": 1, "disagree": 0}}, "HSE06-D3(BJ) against r²SCAN+rVV10": {"on_each_member's_sign": {"agree": 2, "disagree": 0}, "on_each_pair's_order": {"agree": 1, "disagree": 0}, "mean_difference": 0.095, "mean_absolute_difference_as_percent_of_the_mean_size": 7.4, "mean_absolute_difference_in_changes_between_members_as_percent_of_their_mean_size": 50.0}, "rev-vdW-DF2 against r²SCAN+rVV10": {"on_each_member's_sign": {"agree": 2, "disagree": 0}, "on_each_pair's_order": {"agree": 1, "disagree": 0}, "mean_difference": -0.015, "mean_absolute_difference_as_percent_of_the_mean_size": 1.2, "mean_absolute_difference_in_changes_between_members_as_percent_of_their_mean_size": 7.1}, "CCSD(T) on a cluster against r²SCAN+rVV10": {"on_each_member's_sign": {"agree": 2, "disagree": 0}, "on_each_pair's_order": {"agree": 1, "disagree": 0}, "mean_difference": 0.215, "mean_absolute_difference_as_percent_of_the_mean_size": 16.8, "mean_absolute_difference_in_changes_between_members_as_percent_of_their_mean_size": 21.4}, "RPBE against r²SCAN+rVV10": {"on_each_member's_sign": {"agree": 2, "disagree": 0}, "on_each_pair's_order": {"agree": 1, "disagree": 0}, "mean_difference": 0.33, "mean_absolute_difference_as_percent_of_the_mean_size": 25.8, "mean_absolute_difference_in_changes_between_members_as_percent_of_their_mean_size": 157.1}, "ωB97M-V on a cluster against r²SCAN+rVV10": {"on_each_member's_sign": {"agree": 2, "disagree": 0}, "on_each_pair's_order": {"agree": 1, "disagree": 0}, "mean_difference": 0.085, "mean_absolute_difference_as_percent_of_the_mean_size": 6.6, "mean_absolute_difference_in_changes_between_members_as_percent_of_their_mean_size": 7.1}}}, {"quantity": "the largest rise on the whole way from the reactants to the products, any desorption included, in eV", "methods_and_checks": ["Plane-wave PAW DFT on slabs in VASP 6.6.1, with no zero-point terms. A learned potential proposed the structures, r²SCAN+rVV10 converged them, and any other method is a single point on those. Where 17 saddles from the same search were set against experiments, mostly for small molecules on silicon and metals, r²SCAN+rVV10's energy from the gas was off by 0.38 eV on average (70% of their mean size), and too low in 16. Against seven measured activation energies of eliminations from silanes, halodisilanes and germanes in the gas, r²SCAN+rVV10 with zero-point terms was off by 0.18 eV on average (8%), and missed our mark on the changes between like reactions (0.28 eV off, or about 100% of their mean size). On those molecules ωB97M-V (7%) and CCSD(T) (5%) met our marks. The highest step of one atom's removal didn't predict the measured activation energies of eight whole etches of Si and SiO₂, and missed our mark. Three of those, all by halogens or their atoms, had a stage for which no path to a stable product was found, and the other five were off by 0.8 eV on average (about 80%). These checks, and any counts of repeated searches, are from calculations in our DFT code, another code. The quickest 26 of 28 steps that were searched afresh in both codes had the same sort of outcome, though in one a search found only a part of the path. Their r²SCAN+rVV10 barriers and other energies differed by a mean 0.018 eV (under 2%), and by at most 0.05 eV but for two reaction energies (0.13 and 0.28 eV), whose searches probably found different products. The other 2 weren't compared. RPBE has no dispersion term, so can put a state that dispersion binds, as it does a large adsorbed molecule, far too high. The methods' agreement is therefore also counted without it. A value “on a cluster” is a hybrid's on the slab, corrected to the named method on a cluster that is cut from it, and so isn't independent of that hybrid's."], "members": [{"member": "HCl", "r²SCAN+rVV10": 1.35, "CCSD(T) on a cluster": 1.58, "HSE06-D3(BJ)": 1.41, "rev-vdW-DF2": 1.34, "RPBE": 1.79, "ωB97M-V on a cluster": 1.44}, {"member": "HF", "r²SCAN+rVV10": 1.21, "CCSD(T) on a cluster": 1.41, "HSE06-D3(BJ)": 1.34, "rev-vdW-DF2": 1.19, "RPBE": 1.43, "ωB97M-V on a cluster": 1.29}], "agreement": {"margin": 0.03, "all methods but CCSD(T) on a cluster and RPBE and ωB97M-V on a cluster": {"on_each_member's_sign": {"agree": 2, "disagree": 0}, "on_each_pair's_order": {"agree": 1, "disagree": 0}}, "all methods": {"on_each_member's_sign": {"agree": 2, "disagree": 0}, "on_each_pair's_order": {"agree": 1, "disagree": 0}}, "HSE06-D3(BJ) against r²SCAN+rVV10": {"on_each_member's_sign": {"agree": 2, "disagree": 0}, "on_each_pair's_order": {"agree": 1, "disagree": 0}, "mean_difference": 0.095, "mean_absolute_difference_as_percent_of_the_mean_size": 7.4, "mean_absolute_difference_in_changes_between_members_as_percent_of_their_mean_size": 50.0}, "rev-vdW-DF2 against r²SCAN+rVV10": {"on_each_member's_sign": {"agree": 2, "disagree": 0}, "on_each_pair's_order": {"agree": 1, "disagree": 0}, "mean_difference": -0.015, "mean_absolute_difference_as_percent_of_the_mean_size": 1.2, "mean_absolute_difference_in_changes_between_members_as_percent_of_their_mean_size": 7.1}, "CCSD(T) on a cluster against r²SCAN+rVV10": {"on_each_member's_sign": {"agree": 2, "disagree": 0}, "on_each_pair's_order": {"agree": 1, "disagree": 0}, "mean_difference": 0.215, "mean_absolute_difference_as_percent_of_the_mean_size": 16.8, "mean_absolute_difference_in_changes_between_members_as_percent_of_their_mean_size": 21.4}, "RPBE against r²SCAN+rVV10": {"on_each_member's_sign": {"agree": 2, "disagree": 0}, "on_each_pair's_order": {"agree": 1, "disagree": 0}, "mean_difference": 0.33, "mean_absolute_difference_as_percent_of_the_mean_size": 25.8, "mean_absolute_difference_in_changes_between_members_as_percent_of_their_mean_size": 157.1}, "ωB97M-V on a cluster against r²SCAN+rVV10": {"on_each_member's_sign": {"agree": 2, "disagree": 0}, "on_each_pair's_order": {"agree": 1, "disagree": 0}, "mean_difference": 0.085, "mean_absolute_difference_as_percent_of_the_mean_size": 6.6, "mean_absolute_difference_in_changes_between_members_as_percent_of_their_mean_size": 7.1}}}, {"quantity": "the saddle's energy from the gas, in eV", "methods_and_checks": ["Plane-wave PAW DFT on slabs in VASP 6.6.1, with no zero-point terms. A learned potential proposed the structures, r²SCAN+rVV10 converged them, and any other method is a single point on those. Where 17 saddles from the same search were set against experiments, mostly for small molecules on silicon and metals, r²SCAN+rVV10's energy from the gas was off by 0.38 eV on average (70% of their mean size), and too low in 16. Against seven measured activation energies of eliminations from silanes, halodisilanes and germanes in the gas, r²SCAN+rVV10 with zero-point terms was off by 0.18 eV on average (8%), and missed our mark on the changes between like reactions (0.28 eV off, or about 100% of their mean size). On those molecules ωB97M-V (7%) and CCSD(T) (5%) met our marks. The highest step of one atom's removal didn't predict the measured activation energies of eight whole etches of Si and SiO₂, and missed our mark. Three of those, all by halogens or their atoms, had a stage for which no path to a stable product was found, and the other five were off by 0.8 eV on average (about 80%). These checks, and any counts of repeated searches, are from calculations in our DFT code, another code. The quickest 26 of 28 steps that were searched afresh in both codes had the same sort of outcome, though in one a search found only a part of the path. Their r²SCAN+rVV10 barriers and other energies differed by a mean 0.018 eV (under 2%), and by at most 0.05 eV but for two reaction energies (0.13 and 0.28 eV), whose searches probably found different products. The other 2 weren't compared. RPBE has no dispersion term, so can put a state that dispersion binds, as it does a large adsorbed molecule, far too high. The methods' agreement is therefore also counted without it. A value “on a cluster” is a hybrid's on the slab, corrected to the named method on a cluster that is cut from it, and so isn't independent of that hybrid's."], "members": [{"member": "HCl", "r²SCAN+rVV10": 0.94, "CCSD(T) on a cluster": 1.17, "HSE06-D3(BJ)": 1.0, "rev-vdW-DF2": 0.96, "RPBE": 1.75, "ωB97M-V on a cluster": 1.03}, {"member": "HF", "r²SCAN+rVV10": 0.52, "CCSD(T) on a cluster": 0.83, "HSE06-D3(BJ)": 0.69, "rev-vdW-DF2": 0.56, "RPBE": 1.11, "ωB97M-V on a cluster": 0.68}], "agreement": {"margin": 0.03, "all methods but CCSD(T) on a cluster and RPBE and ωB97M-V on a cluster": {"on_each_member's_sign": {"agree": 2, "disagree": 0}, "on_each_pair's_order": {"agree": 1, "disagree": 0}}, "all methods": {"on_each_member's_sign": {"agree": 2, "disagree": 0}, "on_each_pair's_order": {"agree": 1, "disagree": 0}}, "HSE06-D3(BJ) against r²SCAN+rVV10": {"on_each_member's_sign": {"agree": 2, "disagree": 0}, "on_each_pair's_order": {"agree": 1, "disagree": 0}, "mean_difference": 0.115, "mean_absolute_difference_as_percent_of_the_mean_size": 15.8, "mean_absolute_difference_in_changes_between_members_as_percent_of_their_mean_size": 26.2}, "rev-vdW-DF2 against r²SCAN+rVV10": {"on_each_member's_sign": {"agree": 2, "disagree": 0}, "on_each_pair's_order": {"agree": 1, "disagree": 0}, "mean_difference": 0.03, "mean_absolute_difference_as_percent_of_the_mean_size": 4.1, "mean_absolute_difference_in_changes_between_members_as_percent_of_their_mean_size": 4.8}, "CCSD(T) on a cluster against r²SCAN+rVV10": {"on_each_member's_sign": {"agree": 2, "disagree": 0}, "on_each_pair's_order": {"agree": 1, "disagree": 0}, "mean_difference": 0.27, "mean_absolute_difference_as_percent_of_the_mean_size": 37.0, "mean_absolute_difference_in_changes_between_members_as_percent_of_their_mean_size": 19.0}, "RPBE against r²SCAN+rVV10": {"on_each_member's_sign": {"agree": 2, "disagree": 0}, "on_each_pair's_order": {"agree": 1, "disagree": 0}, "mean_difference": 0.7, "mean_absolute_difference_as_percent_of_the_mean_size": 95.9, "mean_absolute_difference_in_changes_between_members_as_percent_of_their_mean_size": 52.4}, "ωB97M-V on a cluster against r²SCAN+rVV10": {"on_each_member's_sign": {"agree": 2, "disagree": 0}, "on_each_pair's_order": {"agree": 1, "disagree": 0}, "mean_difference": 0.125, "mean_absolute_difference_as_percent_of_the_mean_size": 17.1, "mean_absolute_difference_in_changes_between_members_as_percent_of_their_mean_size": 16.7}}}, {"quantity": "the adsorption energy, in eV", "methods_and_checks": ["Plane-wave PAW DFT on slabs in VASP 6.6.1, with no zero-point terms. A learned potential proposed the structures, r²SCAN+rVV10 converged them, and any other method is a single point on those. Where 17 saddles from the same search were set against experiments, mostly for small molecules on silicon and metals, r²SCAN+rVV10's energy from the gas was off by 0.38 eV on average (70% of their mean size), and too low in 16. Against seven measured activation energies of eliminations from silanes, halodisilanes and germanes in the gas, r²SCAN+rVV10 with zero-point terms was off by 0.18 eV on average (8%), and missed our mark on the changes between like reactions (0.28 eV off, or about 100% of their mean size). On those molecules ωB97M-V (7%) and CCSD(T) (5%) met our marks. The highest step of one atom's removal didn't predict the measured activation energies of eight whole etches of Si and SiO₂, and missed our mark. Three of those, all by halogens or their atoms, had a stage for which no path to a stable product was found, and the other five were off by 0.8 eV on average (about 80%). These checks, and any counts of repeated searches, are from calculations in our DFT code, another code. The quickest 26 of 28 steps that were searched afresh in both codes had the same sort of outcome, though in one a search found only a part of the path. Their r²SCAN+rVV10 barriers and other energies differed by a mean 0.018 eV (under 2%), and by at most 0.05 eV but for two reaction energies (0.13 and 0.28 eV), whose searches probably found different products. The other 2 weren't compared. RPBE has no dispersion term, so can put a state that dispersion binds, as it does a large adsorbed molecule, far too high. The methods' agreement is therefore also counted without it. A value “on a cluster” is a hybrid's on the slab, corrected to the named method on a cluster that is cut from it, and so isn't independent of that hybrid's."], "members": [{"member": "HCl", "r²SCAN+rVV10": -0.41, "CCSD(T) on a cluster": -0.41, "HSE06-D3(BJ)": -0.42, "rev-vdW-DF2": -0.38, "RPBE": -0.04, "ωB97M-V on a cluster": -0.41}, {"member": "HF", "r²SCAN+rVV10": -0.68, "CCSD(T) on a cluster": -0.58, "HSE06-D3(BJ)": -0.64, "rev-vdW-DF2": -0.63, "RPBE": -0.32, "ωB97M-V on a cluster": -0.61}], "agreement": {"margin": 0.03, "all methods but CCSD(T) on a cluster and RPBE and ωB97M-V on a cluster": {"on_each_member's_sign": {"agree": 2, "disagree": 0}, "on_each_pair's_order": {"agree": 1, "disagree": 0}}, "all methods": {"on_each_member's_sign": {"agree": 2, "disagree": 0}, "on_each_pair's_order": {"agree": 1, "disagree": 0}}, "HSE06-D3(BJ) against r²SCAN+rVV10": {"on_each_member's_sign": {"agree": 2, "disagree": 0}, "on_each_pair's_order": {"agree": 1, "disagree": 0}, "mean_difference": 0.015, "mean_absolute_difference_as_percent_of_the_mean_size": 4.6, "mean_absolute_difference_in_changes_between_members_as_percent_of_their_mean_size": 18.5}, "rev-vdW-DF2 against r²SCAN+rVV10": {"on_each_member's_sign": {"agree": 2, "disagree": 0}, "on_each_pair's_order": {"agree": 1, "disagree": 0}, "mean_difference": 0.04, "mean_absolute_difference_as_percent_of_the_mean_size": 7.3, "mean_absolute_difference_in_changes_between_members_as_percent_of_their_mean_size": 7.4}, "CCSD(T) on a cluster against r²SCAN+rVV10": {"on_each_member's_sign": {"agree": 2, "disagree": 0}, "on_each_pair's_order": {"agree": 1, "disagree": 0}, "mean_difference": 0.05, "mean_absolute_difference_as_percent_of_the_mean_size": 9.2, "mean_absolute_difference_in_changes_between_members_as_percent_of_their_mean_size": 37.0}, "RPBE against r²SCAN+rVV10": {"on_each_member's_sign": {"agree": 2, "disagree": 0}, "on_each_pair's_order": {"agree": 1, "disagree": 0}, "mean_difference": 0.365, "mean_absolute_difference_as_percent_of_the_mean_size": 67.0, "mean_absolute_difference_in_changes_between_members_as_percent_of_their_mean_size": 3.7}, "ωB97M-V on a cluster against r²SCAN+rVV10": {"on_each_member's_sign": {"agree": 2, "disagree": 0}, "on_each_pair's_order": {"agree": 1, "disagree": 0}, "mean_difference": 0.035, "mean_absolute_difference_as_percent_of_the_mean_size": 6.4, "mean_absolute_difference_in_changes_between_members_as_percent_of_their_mean_size": 25.9}}}, {"quantity": "the reaction energy, in eV", "methods_and_checks": ["Plane-wave PAW DFT on slabs in VASP 6.6.1, with no zero-point terms. A learned potential proposed the structures, r²SCAN+rVV10 converged them, and any other method is a single point on those. Where 17 saddles from the same search were set against experiments, mostly for small molecules on silicon and metals, r²SCAN+rVV10's energy from the gas was off by 0.38 eV on average (70% of their mean size), and too low in 16. Against seven measured activation energies of eliminations from silanes, halodisilanes and germanes in the gas, r²SCAN+rVV10 with zero-point terms was off by 0.18 eV on average (8%), and missed our mark on the changes between like reactions (0.28 eV off, or about 100% of their mean size). On those molecules ωB97M-V (7%) and CCSD(T) (5%) met our marks. The highest step of one atom's removal didn't predict the measured activation energies of eight whole etches of Si and SiO₂, and missed our mark. Three of those, all by halogens or their atoms, had a stage for which no path to a stable product was found, and the other five were off by 0.8 eV on average (about 80%). These checks, and any counts of repeated searches, are from calculations in our DFT code, another code. The quickest 26 of 28 steps that were searched afresh in both codes had the same sort of outcome, though in one a search found only a part of the path. Their r²SCAN+rVV10 barriers and other energies differed by a mean 0.018 eV (under 2%), and by at most 0.05 eV but for two reaction energies (0.13 and 0.28 eV), whose searches probably found different products. The other 2 weren't compared. RPBE has no dispersion term, so can put a state that dispersion binds, as it does a large adsorbed molecule, far too high. The methods' agreement is therefore also counted without it. A value “on a cluster” is a hybrid's on the slab, corrected to the named method on a cluster that is cut from it, and so isn't independent of that hybrid's."], "members": [{"member": "HCl", "note": "It's to the lowest product found. The path's own is +0.63 eV in r²SCAN+rVV10. ", "r²SCAN+rVV10": 0.55, "HSE06-D3(BJ)": 0.47, "rev-vdW-DF2": 0.55, "RPBE": 0.62}, {"member": "HF", "note": "It's to the lowest product found. The path's own is +0.03 eV in r²SCAN+rVV10. ", "r²SCAN+rVV10": -0.13, "HSE06-D3(BJ)": -0.1, "rev-vdW-DF2": -0.06, "RPBE": -0.16}], "agreement": {"margin": 0.03, "all methods but RPBE": {"on_each_member's_sign": {"agree": 2, "disagree": 0}, "on_each_pair's_order": {"agree": 1, "disagree": 0}}, "all methods": {"on_each_member's_sign": {"agree": 2, "disagree": 0}, "on_each_pair's_order": {"agree": 1, "disagree": 0}}, "HSE06-D3(BJ) against r²SCAN+rVV10": {"on_each_member's_sign": {"agree": 2, "disagree": 0}, "on_each_pair's_order": {"agree": 1, "disagree": 0}, "mean_difference": -0.025, "mean_absolute_difference_as_percent_of_the_mean_size": 16.2, "mean_absolute_difference_in_changes_between_members_as_percent_of_their_mean_size": 16.2}, "rev-vdW-DF2 against r²SCAN+rVV10": {"on_each_member's_sign": {"agree": 2, "disagree": 0}, "on_each_pair's_order": {"agree": 1, "disagree": 0}, "mean_difference": 0.035, "mean_absolute_difference_as_percent_of_the_mean_size": 10.3, "mean_absolute_difference_in_changes_between_members_as_percent_of_their_mean_size": 10.3}, "RPBE against r²SCAN+rVV10": {"on_each_member's_sign": {"agree": 2, "disagree": 0}, "on_each_pair's_order": {"agree": 1, "disagree": 0}, "mean_difference": 0.02, "mean_absolute_difference_as_percent_of_the_mean_size": 14.7, "mean_absolute_difference_in_changes_between_members_as_percent_of_their_mean_size": 14.7}}}]}